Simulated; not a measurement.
{"formula": "Sc2NiIn2Sn4", "space_group": "Cmmm", "property": "optical response and colour of a metal", "method": {"name": "r²SCAN", "program": "dft", "known_error": "In our tests on 21 metals, its reflectance near 633 nm missed the measured one by 4 percentage points in the median, but by 19 to 28 in copper, TiN and AuAl₂, and in an earlier test by 38 in VN."}, "notes": ["The spectrum is that of independent particles, without local fields or spin–orbit coupling. The free electrons' damping isn't calculated, but taken as 0.1 eV. The transitions between bands are smeared by 0.1 eV, and their lifetimes, which would smooth peaks and dips, are left out.", "A reflectance is a flat surface's at normal incidence, and the colour is that of its mirror reflection in daylight. They and ε are means over polarisations. The film is free-standing and has that mean ε, and the sunlight is AM1.5G. The sphere is far smaller than the wavelength, and a value for a range is a mean over photon energy. The dip is the lowest clear local minimum from 390 to 750 nm, and its place is only rough.", "The lowest plasmon is taken as the first energy at which ε₁ rises through zero with an ε₂ under 2, or under 5 if that zero is sharp. The strongest peak of energy loss can lie far higher. Over 8 eV ε₁ often grazes zero, so the plasmon can be many eV wide, and another zero could have counted. Its energy hasn't been tested against measurement."], "structure": {"cell": {"a": 4.244, "b": 22.011, "c": 4.274}, "sites": [["Sc", "4i", 0, 0.1831, 0], ["Ni", "2c", 0.5, 0, 0.5], ["In", "4j", 0, 0.073, 0.5], ["Sn", "4i", 0, 0.4283, 0], ["Sn", "4j", 0, 0.2974, 0.5]], "relaxed_in": "r²SCAN", "starting_structure": "a calculated one, made by putting other elements into a structure from the Materials Project or the Crystallography Open Database and relaxing it with the learned potential PET-OMat"}, "values": {"unscreened_plasma_energy_of_free_electrons_eV": 4.64, "least_unscreened_plasma_energy_over_polarisations_eV": 3.2, "polarisation_of_plasmon_and_onset": "along a", "lowest_plasmon_eV": 13.66, "interband_onset_eV": null, "reflectance_percent": {"450 nm": 59, "550 nm": 55, "633 nm": 55, "650 nm": 56}, "permittivity_at_633_nm": {"ε1": -1.6, "ε2": 21}, "dip_in_reflectance": {"wavelength_nm": 580, "reflectance_percent": 54}, "interband_ε2": {"0.5 eV": 69, "0.75 eV": 50, "1 eV": 39, "1.25 eV": 35, "1.5 eV": 29, "2 eV": 20, "3 eV": 18, "5 eV": 8.3}, "plasmonic_quality_−ε1/ε2_at_633_nm": 0.08, "colour_CIELAB": {"L*": 79, "a*": 0, "b*": -3, "C*": 3}, "sunlight_absorbed_by_an_opaque_piece_percent": 37, "daylight_through_a_10_nm_film_percent": 20, "width_of_hyperbolic_range_eV": 0.0, "absorption_of_a_small_sphere_in_water_um2_per_um3": {"400 to 700 nm": 12, "700 to 1350 nm": 4.6}, "mean_interband_ε2_from_800_to_2500_nm": 42}, "ground_state": {"method": "r²SCAN", "program": "dft", "energy_above_hull_meV_per_atom": 12, "magnetic_order": "none"}, "notes_on_the_results": {"notes": ["The free electrons' plasma energy is 4.64 eV (5.9 along a, 3.2 along b and 4.5 along c). The plasmon is given for light polarised along a, where the crystal conducts best. That polarisation's ε₁ first rises through zero at 1.92 eV, but with an ε₂ of 17 that is too damped to count as a plasmon. The lowest zero that is sharp, or has little loss, is the plasmon at 13.66 eV.", "For light polarised along a, the ε₂ of the transitions between bands is already over 1 at 0.3 eV, the lowest energy that is looked at, so no onset is given. A clear window, in which it stays under 1 just above the plasmon, is looked for only where the plasmon lies under 5 eV.", "At 633 nm, by axis, ε is 1.1 + 17i along a, −5.2 + 23i along b and −0.70 + 21i along c. Depending on the polarisation, it reflects 50% along a, 61% along b and 55% along c, a contrast of 10 points by the unrounded values.", "The absorption of a small sphere of it in water has no strong, clear peak between 0.5 and 5 eV, but rises to 60 μm² per μm³ by 5 eV. The sphere's plasmon needs ε₁ near −3.5 and a small ε₂.", "From 1.93 eV to 2.46 eV, ε₁ is negative for one polarisation and positive for another, and that is the widest of several such stretches. But to count as hyperbolic it has to be larger in size than ε₂ in both, and no such range is 0.05 eV wide. Within that stretch it comes nearest at 2.12 eV, where ε is 3.7 + 20i along a, −4.0 + 21i along b and 2.2 + 22i along c."]}, "run_times": {"this_property": ["r²SCAN single point with independent-particle optics (9 atoms, 280 k-points, 135 bands, k·p interpolation between the k-points): 2.5 min on 4 vCPUs (AMD EPYC)."]}}